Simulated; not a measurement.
{"formula": "CaYTeSe", "space_group": "R3m", "property": "optical response and colour of a metal", "method": {"name": "r²SCAN+rVV10", "program": "dft", "known_error": "In our tests on 21 metals, its reflectance near 633 nm missed the measured one by 4 percentage points in the median, but by 19 to 28 in copper, TiN and AuAl₂, and in an earlier test by 38 in VN."}, "notes": ["The spectrum is that of independent particles, without local fields or spin–orbit coupling. The free electrons' damping isn't calculated, but taken as 0.1 eV. The transitions between bands are smeared by 0.1 eV, and their lifetimes, which would smooth peaks and dips, are left out.", "A reflectance is a flat surface's at normal incidence, and the colour is that of its mirror reflection in daylight. They and ε are means over polarisations. The film is free-standing and has that mean ε, and the sunlight is AM1.5G. The sphere is far smaller than the wavelength, and a value for a range is a mean over photon energy. The dip is the lowest clear local minimum from 390 to 750 nm, and its place is only rough.", "The lowest plasmon is taken as the first energy at which ε₁ rises through zero with an ε₂ under 2, or under 5 if that zero is sharp. The strongest peak of energy loss can lie far higher."], "structure": {"cell": {"a": 4.213, "c": 21.202}, "sites": [["Ca", "3a", 0, 0, 0], ["Y", "3a", 0, 0, 0.4857], ["Te", "3a", 0, 0, 0.2409], ["Se", "3a", 0, 0, 0.7434]], "relaxed_in": "r²SCAN+rVV10", "starting_structure": "a calculated one from the Alexandria database"}, "values": {"unscreened_plasma_energy_of_free_electrons_eV": 3.89, "least_unscreened_plasma_energy_over_polarisations_eV": 3.14, "polarisation_of_plasmon_and_onset": "across c", "lowest_plasmon_eV": 1.78, "interband_onset_eV": null, "width_of_clear_window_above_plasmon_eV": 0.0, "reflectance_percent": {"450 nm": 18, "550 nm": 11, "633 nm": 10, "650 nm": 12}, "permittivity_at_633_nm": {"ε1": 1.5, "ε2": 2.0}, "dip_in_reflectance": {"wavelength_nm": 610, "reflectance_percent": 10}, "interband_ε2": {"0.5 eV": 9.5, "0.75 eV": 2.8, "1 eV": 1.4, "1.25 eV": 8.5, "1.5 eV": 3.5, "2 eV": 1.8, "3 eV": 2.7, "5 eV": 8.1}, "colour_CIELAB": {"L*": 40, "a*": 3, "b*": -14, "C*": 15}, "sunlight_absorbed_by_an_opaque_piece_percent": 61, "daylight_through_a_10_nm_film_percent": 82, "width_of_hyperbolic_range_eV": 0.26, "absorption_of_a_small_sphere_in_water_um2_per_um3": {"400 to 700 nm": 9.3, "700 to 1350 nm": 25}, "mean_interband_ε2_from_800_to_2500_nm": 4.3}, "ground_state": {"method": "r²SCAN+rVV10", "program": "dft", "energy_above_hull_meV_per_atom": 57, "magnetic_order": "none"}, "notes_on_the_results": {"notes": ["The free electrons' plasma energy is 3.89 eV (4.2 across c and 3.1 along c). The plasmon is given for light polarised across c, where the crystal conducts best. With the transitions between bands, the lowest plasmon lies at 1.78 eV, where that polarisation's ε₁ rises through zero and ε₂, with the free electrons' part, is 1.4. By axis, the lowest plasmons are: 1.78 eV across c and 0.87 eV along c.", "Up to 8 eV, the mean ε₂ of the transitions between bands has local peaks of 16 at 0.4 eV, 8.3 at 1.3 eV and 9.5 at 6.0 eV. For light polarised across c, the ε₂ of the transitions between bands is already over 1 at 0.3 eV, the lowest energy that is looked at, so no onset is given. But it falls under 1 higher up. Counting only energies below 5 eV, it stays there longest from 1.85 eV, and that stretch ends at 2.30 eV. It is over 1 at the plasmon, so no clear window, in which it would stay under 1, opens there.", "At 633 nm, by axis, ε is 1.3 + 1.2i across c and 1.7 + 3.7i along c. Depending on the polarisation, it reflects 5% across c and 20% along c, a contrast of 14 points by the unrounded values.", "Between 0.5 and 5 eV, a small sphere of it in water absorbs with its most prominent peak at 1.50 eV, where its cross-section for each volume is 56 μm² per μm³ and ε is −3.1 + 2.0i for the polarisation that absorbs most. The sphere's plasmon needs ε₁ near −3.5 and a small ε₂.", "From 0.91 eV to 1.17 eV the crystal is hyperbolic: ε₁ is negative for one polarisation and positive for another, and in both larger in size than ε₂. The loss matters least at 0.99 eV, where ε is −13 + 3.7i across c and 5.6 + 1.4i along c. Its lower end is set by the positive ε₁, and just beyond it ε is 1.4 + 1.6i along c. Its upper end is set by the positive ε₁, and just beyond it ε is 14 + 14i along c."]}, "run_times": {"this_property": ["r²SCAN+rVV10 single point with independent-particle optics (4 atoms, 500 k-points, 68 bands, k·p interpolation between the k-points): 36 s on 4 vCPUs (AMD EPYC)."]}}